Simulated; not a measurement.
{"formula": "VNi4P2", "space_group": "P4_2/mnm", "property": "magnetic ground state among collinear orders", "method": {"name": "r²SCAN", "program": "dft", "known_error": "On metals of V to Ni other than oxides and halides in our tests, it told rightly whether a magnet has a net moment or is an antiferromagnet in 82 of 96, made strong magnets' net moments 14% too large on average, and gave moments to 13 of 22 that have no magnetic order. Its competing phases and elements may have used any of our builds. Put on one zero, their energies agreed within 0.13 meV per atom in nine of ten, but about one magnetic run in fifty ended in another state."}, "notes": ["The moments are spins alone, and a site's is that within a sphere whose radius is about 0.4 of its atom's shortest bond.", "Plain r²SCAN's moments in the antiferromagnetic metals that we tested were about right where the measured ones are large, but 1 to 2 μB too high where those are about 2 μB or less. Plain r²SCAN also gives moments, small or large, to many metals that have no magnetic order."], "caution": "Some of these results are doubtful; see the notes after them.", "structure": {"cell": {"a": 6.807, "c": 3.472}, "sites": [["V", "2a", 0, 0, 0], ["Ni", "8i", 0.1746, 0.5752, 0], ["P", "4f", 0.2734, 0.2734, 0]], "relaxed_in": "r²SCAN", "starting_structure": "a calculated one from the Alexandria database"}, "values": {"magnetic_order": "antiferromagnetic", "kind_of_order_is_decided_in_this_method": true, "net_moment_μB_per_formula_unit": 0.0, "site_moments_μB": {"V": [1.96, -1.96]}, "list_of_orders": [{"order": "spins opposed in all of the V–V pairs at 3.48 Å, half at 5.11 Å and all at 6.79 Å", "energy_meV_per_magnetic_atom": -64}, {"order": "the ground state's order (spins opposed in half of the V–V pairs at 3.48 Å, 3/4 at 5.11 Å and 1/4 at 6.79 Å)", "energy_meV_per_magnetic_atom": -63}, {"order": "spins opposed in all of the V–V pairs at 3.48 Å, half at 5.11 Å and half at 6.79 Å", "energy_meV_per_magnetic_atom": -63}, {"order": "spins opposed in all of the V–V pairs at 3.48 Å, half at 5.11 Å and none at 6.79 Å", "energy_meV_per_magnetic_atom": -48}, {"order": "parallel spins", "energy_meV_per_magnetic_atom": 0}]}, "ground_state": {"method": "r²SCAN", "program": "dft", "energy_above_hull_meV_per_atom": 51}, "notes_on_the_results": {"notes": ["By their coarse meshes of k-points, the list's energies can be several meV off.", "Spins are opposed in half of the V–V pairs at 3.47 Å.", "This is the lowest state found from ten collinear starts. The list's distances and energies, per V, are from rougher runs with fewer k-points, on the structure relaxed from parallel spins. With the two compared states relaxed and with the full k-points, this state lies 72 meV per V below parallel spins. The order that is lowest in the list ends 1.6 meV per V above this one. The list leaves out further states, from −35 up.", "By our own fit to the orders' energies, the V–V pairs at 3.48 Å favour opposed spins, yet this order has half of them parallel. So a non-collinear order, which this search leaves out, may be lower.", "In its magnetic order, a distortion shifts atoms by up to 0.04 Å, which is averaged out in the structure that is given."]}}